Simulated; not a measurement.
{"formula": "TlTbMgBr6", "space_group": "P-31c", "property": "band gap", "method": {"name": "HSE06, without phonons or spin–orbit coupling, but for the values that name the coupling", "program": "our DFT code"}, "notes": ["Real 4f levels can lie within the gap, and absorb light below it.", "In our tests on five halides of Tl or Pb, HSE06's gap with the coupling was 0.4 to 1.0 eV narrower than the measured one.", "The remaining notes are on the crystal's structure and ground state.", "Tb is calculated as trivalent, with its 4f electrons held in the core, so their moment and levels are left out. Its PAW file is pslibrary's, regenerated with an added f projector that was set by agreement with VASP.", "The ground state's values with spin–orbit coupling are our DFT code's without it, plus the changes that VASP finds in r²SCAN, since our DFT code can't add it with our PAW files that hold 4f electrons in the core."], "caution": "The crystal's structure or ground state is in some doubt; see the notes after the results.", "structure": {"cell": {"a": 7.103, "c": 13.893}, "sites": [["Tl", "2b", 0, 0, 0], ["Tb", "2c", "1/3", "2/3", 0.25], ["Mg", "2d", "2/3", "1/3", 0.25], ["Br", "12i", 0.0132, 0.3804, 0.636]], "relaxed_in": "r²SCAN+rVV10", "starting_structure": "a calculated one from the Alexandria database"}, "values": {"band_gap_eV": 4.47, "gap_type": "direct", "valence_top_at": "Γ", "conduction_bottom_at": "Γ", "least_direct_gap_eV": 4.47, "band_gap_with_spin_orbit_eV": 4.34, "least_direct_gap_with_spin_orbit_eV": 4.34}, "ground_state": {"method": "r²SCAN+rVV10", "program": "our DFT code", "energy_above_hull_meV_per_atom": 31, "band_gap_eV": 3.94, "band_gap_with_spin_orbit_eV": 3.81, "magnetic_order_without_4f_moments": "none"}, "notes_on_the_results": {"notes": ["The gap with spin–orbit coupling is HSE06's, less the 0.13 eV that the coupling takes from the gap in VASP's r²SCAN on this structure. That is only an estimate, and may be too wide, since VASP's band edges weren't searched for. The least direct gap with it is estimated in the same way. The coupling can't be added in our DFT code, since our PAW files with 4f electrons in the core are only scalar-relativistic.", "The remaining notes are on the crystal's structure and ground state.", "The ground state's band edges weren't searched for again with spin–orbit coupling, so its gap with that may be too wide."], "on_the_method": {"known_error": "In our tests on ten ionic halides to which it gave 4 to 6 eV, HSE06 was 1.1 to 2.6 eV narrower than the measured band gap."}}, "run_times": {"this_property": ["Our DFT code, HSE06 single point with band energies (18 atoms, 12 k-points, bands at 4 k-points): 3.4 min on 16 vCPUs (Intel Xeon)."]}}